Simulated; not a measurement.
{"layers_of": "acac", "formula": "C5H7O2", "series": "Only the coverage changes.", "abbreviations": {"acac": "acetylacetonate, C5H7O2"}, "face": "CsCl-type RuSi(110)", "about": "Part of a network of reactions for the thermal atomic layer deposition of RuSi on itself. The slab was cut from the crystal at rev-vdW-DF2's lattice (a = 2.931 Å), and is 6.3 Å thick, with its lowest 50% of atoms held and Ru and Si outermost. In rev-vdW-DF2 it had the lowest surface energy of 8 endings of 5 low-index faces that aren't polar, each in its smallest cell, at chemical potentials midway between those of the film's equilibria with its two neighbouring solids. In rev-vdW-DF2's tests of this slab with Cl, CO and an adatom, a finer k-mesh than the energies' moved an energy of adsorption by up to 0.03 eV (1.5%), a wider cell (where the site was the same) by 0.02 eV (1.1%), and more held layers by 0.04 eV (2.2%), where the percentages are of those energies' mean size. The film is taken to be this form of the crystal, though it may grow in another, or be amorphous.", "method": "Plane-wave PAW DFT in our DFT code. rev-vdW-DF2 made the structures and vibrations, from starts that learned potentials proposed, and r²SCAN+rVV10, optB88-vdW and RPBE are single points on those structures. optB88-vdW is close kin to rev-vdW-DF2, so their agreement shows little. RPBE has no dispersion, so it binds large fragments too weakly, to the slab and to each other. A star marks what is adsorbed. Energies are electronic, with no zero-point energy unless they say so. PET-MAD ran with D3 dispersion. The slab is Ru32Si32, with its lowest 32 atoms held, in a cell of 0.97 nm² by 27.5 Å, with a dipole correction. Its k-mesh is 2×2 shifted for structures and 3×3 for energies, which are extrapolated from a Gaussian smearing of 0.2 eV. Each energy had a search for lower electronic states. rev-vdW-DF2's also tested for a magnet, and the other methods have spin only where it found one. Each layer is the lowest that was found with every copy whole and touching the slab, and with no atom of the slab over about 1.8 Å from its site. It has to repeat with the cell, so an order that doesn't fit is missed. Copies may not come within bonding distance, of about 1.25 single bonds, except by metal, Si or B atoms, or as bare P. Nothing here tests a layer against breaking up, or against a compound of the film. The cell holds only a few copies, and some counts can't pack evenly in it. So where the binding jumps, and by how much, depends on the cell as well as on the ligand. ", "known_errors": ["Against 9 binding energies of H, O and small molecules on Ru, Rh and Ir, derived from measurements, the mean absolute error was 0.33 eV (29% of the mean size) in rev-vdW-DF2, 0.49 (43%) in r²SCAN+rVV10, 0.33 (29%) in optB88-vdW and 0.29 (25%) in RPBE. In rev-vdW-DF2, all of them were too strong. RPBE's error is mostly that of NH₃ and two alkanes, which it binds too weakly or not at all. In rev-vdW-DF2, 7 differences between them of over 0.2 eV (0.61 on average) were 25% off, and 100% had the right sign. So rev-vdW-DF2 missed our pass mark (0.2 eV and 25%, with differences under 50% off and 85% right in sign). Trends between faces are barely tested. No measured case had a halogen, a precursor or a large ligand, or was on Mo or a compound.", "Against the 7 densest layers seen in vacuum on Ru and Rh, the mean absolute error was 0.10 of a layer (17% of the mean size) in rev-vdW-DF2, 0.14 (23%) in r²SCAN+rVV10, 0.10 (17%) in optB88-vdW and 0.08 (14%) in RPBE. Ours end where one more molecule binds by under 30 kT, partly at assumed temperatures, and Cl's and Br's were 56% and 31% too dense in rev-vdW-DF2, though slow sticking may limit the measured ones. Against 2 measured falls of binding with coverage on Ru, the mean absolute error was 0.18 eV (41% of the mean size) in rev-vdW-DF2, 0.15 (34%) in r²SCAN+rVV10, 0.18 (40%) in optB88-vdW and 0.07 (16%) in RPBE. So rev-vdW-DF2 met our pass mark (20% in the layers, and 0.2 eV and 50% in the falls). No measured case was of a large ligand, or on Mo or a compound.", "For 42 random fragments and faces, a search twice as long from another seed differed by 0.010 eV a copy on average over 216 counts (4% of their mean change with coverage), and 0.24 at worst, where no atom of the slab had moved by over 0.8 Å. Where one had, it was 0.037 eV a copy on average over 69 counts (11% of their mean change with coverage), and 0.23 at worst.", "In 54 random cases with no spin in the narrower cells, VASP's r²SCAN+rVV10 gave the changes in a copy's mean energy with coverage within 0.011 eV of this program's on average (2.4% of their mean size), and 0.05 eV at worst."], "search": "At each count the learned potential PET-MAD began 80 to 96 relaxations, of ordered and random arrangements and of changes to the lowest. Another learned potential also ranked the lowest, with short anneals. DFT relaxed up to 5 of each count, and a lower one may exist.", "reaction": "5 CH4(g) + 2 H2O(g) → acac* + 8.5 H2(g)", "how_to_read": "A further copy's energy is the mean for those added since the row before. Structures have z from the clean slab's highest atom, and leave out H. Distances between copies leave out H.", "clean_face_in_rev-vdW-DF2": {"sides_Å": [[10.15, 0.0], [-3.38, 9.57]], "repeats_of_its_smallest_cell": 8, "work_function_eV": 5.14, "highest_atoms_Å": "Si 6.77 5.98 -2.09; Si 1.69 5.98 -2.09; Si 5.08 3.59 -2.09; Si 8.46 1.20 -2.09; Si 0.00 3.59 -2.09; Si 3.38 1.20 -2.09; Si 3.38 8.38 -2.09; Si -1.69 8.37 -2.09; Ru 4.23 5.98 -2.18; Ru -0.85 5.98 -2.18; Ru 2.54 3.59 -2.18; Ru 5.92 1.20 -2.18; Ru 7.61 3.59 -2.18; Ru 0.85 1.20 -2.18; Ru 0.85 8.37 -2.18; Ru 5.92 8.37 -2.18; Si 5.08 7.18 0.00; Si 0.00 7.18 0.00; Si 3.39 4.79 0.00; Si 6.77 2.39 0.00; Si -1.69 4.79 0.00; Si 1.69 2.39 0.00; Si 5.08 0.00 0.00; Si 0.00 0.00 0.00; Ru 5.92 4.79 -0.15; Ru 0.85 4.79 -0.15; Ru 4.23 2.39 -0.15; Ru 7.62 0.00 -0.15; Ru -0.85 2.39 -0.15; Ru 2.54 0.00 -0.15; Ru 2.54 7.18 -0.15; Ru -2.54 7.18 -0.15"}, "layers": [{"copies": 1, "per_nm²": 1.0, "each_further_copy_eV": {"rev-vdW-DF2": 4.53, "r²SCAN+rVV10": 5.16, "optB88-vdW": 4.33, "RPBE": 6.76, "range": "2.43 eV, 47% of their mean size (0.83 eV without RPBE)", "signs": "agree"}, "in_rev-vdW-DF2": {"copies_by_their_bonds": {"C to 1 Ru (×2); O to 1 Ru; O to 1 Si": 1}, "bonds_to_the_slab_Å": {"C–Ru": "2.24 to 2.33", "O–Ru": "2.18", "O–Si": "1.74"}, "mean_bader_charge_e": -0.98, "work_function_eV": 4.09, "largest_move_of_a_slab_atom_Å": 0.49, "structure_Å": "C 4.71 0.70 2.96; C 5.06 1.94 2.18; O 6.43 2.18 2.16; C 4.14 3.05 2.21; C 4.67 4.34 2.65; C 4.12 4.91 3.93; O 5.57 4.98 2.06"}}, {"copies": 2, "per_nm²": 2.1, "each_further_copy_eV": {"rev-vdW-DF2": 4.27, "r²SCAN+rVV10": 5.02, "optB88-vdW": 3.98, "RPBE": 7.24, "range": "3.26 eV, 64% of their mean size (1.04 eV without RPBE)", "signs": "agree"}, "mean_of_all_copies_eV": {"rev-vdW-DF2": 4.4, "r²SCAN+rVV10": 5.09, "optB88-vdW": 4.16, "RPBE": 7.0}, "in_rev-vdW-DF2": {"copies_by_their_bonds": {"C to 1 Ru (×2); O to 1 Si (×2)": 2}, "bonds_to_the_slab_Å": {"C–Ru": "2.23 to 2.28", "O–Si": "1.72 to 1.77"}, "to_the_nearest_other_copy_Å": "3.13", "mean_bader_charge_e": -1.58, "work_function_eV": 4.2, "largest_move_of_a_slab_atom_Å": 0.55, "structure_Å": "C 6.23 4.57 3.16; C 6.95 5.14 1.95; O 8.16 4.41 1.73; C 7.40 6.57 2.10; C 6.53 7.62 2.42; C 6.95 8.82 3.21; O 5.21 7.51 2.21; C 2.23 7.39 3.16; C 1.51 6.82 1.95; O 0.30 7.56 1.73; C 1.06 5.40 2.10; C 1.93 4.34 2.42; C 1.51 3.15 3.21; O 3.25 4.45 2.21"}}, {"copies": 3, "per_nm²": 3.1, "each_further_copy_eV": {"rev-vdW-DF2": 5.4, "r²SCAN+rVV10": 5.93, "optB88-vdW": 5.15, "RPBE": 7.88, "range": "2.73 eV, 45% of their mean size (0.78 eV without RPBE)", "signs": "agree"}, "mean_of_all_copies_eV": {"rev-vdW-DF2": 4.73, "r²SCAN+rVV10": 5.37, "optB88-vdW": 4.49, "RPBE": 7.29}, "in_rev-vdW-DF2": {"copies_by_their_bonds": {"C to 1 Ru (×2); O to 1 Ru; O to 1 Si": 2, "C to 1 Ru; H to 1 Ru; O to 1 Si (×2)": 1}, "bonds_to_the_slab_Å": {"C–Ru": "2.19 to 2.39", "H–Ru": "1.85", "O–Ru": "2.17 to 2.25", "O–Si": "1.77 to 1.86"}, "to_the_nearest_other_copy_Å": "2.70 to 2.71", "mean_bader_charge_e": -1.05, "work_function_eV": 2.81, "largest_move_of_a_slab_atom_Å": 0.49, "structure_Å": "C 4.81 0.54 2.89; C 5.13 1.77 2.08; O 6.48 2.00 1.98; C 4.21 2.87 2.20; C 4.70 4.16 2.61; C 3.88 4.92 3.62; O 5.77 4.67 2.18; C -0.43 0.77 2.87; C -0.04 1.92 1.99; O 1.35 2.05 1.91; C -0.87 3.12 2.15; C -0.09 4.22 2.70; C -0.29 4.53 4.16; O 0.83 4.80 2.09; C -0.96 7.98 4.30; C -1.21 7.45 2.91; O -0.13 7.32 2.21; C -2.48 7.16 2.35; C -3.75 7.33 2.99; C -3.96 7.52 4.47; O -4.85 7.32 2.31"}}, {"copies": 4, "per_nm²": 4.1, "each_further_copy_eV": {"rev-vdW-DF2": 5.6, "r²SCAN+rVV10": 6.23, "optB88-vdW": 4.99, "RPBE": 7.44, "range": "2.45 eV, 40% of their mean size (1.24 eV without RPBE)", "signs": "agree"}, "mean_of_all_copies_eV": {"rev-vdW-DF2": 4.95, "r²SCAN+rVV10": 5.59, "optB88-vdW": 4.61, "RPBE": 7.33}, "in_rev-vdW-DF2": {"copies_by_their_bonds": {"O to 1 Si": 2, "C to 1 Ru (×2); O to 1 Ru; O to 1 Si": 1, "C to 1 Ru; O to 1 Ru; O to 1 Si": 1}, "bonds_to_the_slab_Å": {"C–Ru": "2.22 to 2.37", "O–Ru": "2.13 to 2.16", "O–Si": "1.74 to 1.79"}, "to_the_nearest_other_copy_Å": "2.65 to 2.79", "mean_bader_charge_e": -0.85, "work_function_eV": 3.76, "largest_move_of_a_slab_atom_Å": 0.71, "structure_Å": "C 6.76 9.03 2.87; C 6.53 7.84 1.98; O 5.20 7.70 1.65; C 7.34 6.67 2.23; C 6.57 5.53 2.72; C 6.65 5.23 4.19; O 5.76 4.89 2.03; C 3.03 4.30 3.19; C 2.95 3.05 2.41; O 1.71 2.72 2.04; C 4.02 2.11 2.27; C 3.48 0.83 2.79; C 3.41 0.67 4.28; O 2.87 -0.01 2.09; C 7.19 0.74 3.67; C 7.79 2.04 3.26; O 7.13 2.63 2.25; C 8.92 2.64 3.74; C 9.72 2.32 4.91; C 9.24 1.39 6.01; O 10.83 2.87 5.06; C 0.13 6.28 4.66; C 0.87 6.91 3.52; O 0.13 6.87 2.41; C 2.15 7.39 3.56; C 3.03 7.42 4.71; C 2.52 7.68 6.12; O 4.26 7.32 4.56"}}, {"copies": 5, "per_nm²": 5.1, "each_further_copy_eV": {"rev-vdW-DF2": 7.1, "r²SCAN+rVV10": 7.65, "optB88-vdW": 6.61, "RPBE": 9.69, "range": "3.08 eV, 40% of their mean size (1.04 eV without RPBE)", "signs": "agree"}, "mean_of_all_copies_eV": {"rev-vdW-DF2": 5.38, "r²SCAN+rVV10": 6.0, "optB88-vdW": 5.01, "RPBE": 7.8}, "in_rev-vdW-DF2": {"copies_by_their_bonds": {"O to 1 Si": 3, "C to 1 Si; O to 1 Ru (×2)": 1, "H to 1 Ru; O to 1 Si": 1}, "bonds_to_the_slab_Å": {"C–Si": "2.04", "H–Ru": "1.93", "O–Ru": "2.12 to 2.17", "O–Si": "1.72 to 1.82"}, "to_the_nearest_other_copy_Å": "2.54 to 2.90", "mean_bader_charge_e": -0.76, "work_function_eV": 4.61, "largest_move_of_a_slab_atom_Å": 0.67, "structure_Å": "C 3.35 6.91 4.25; C 3.67 7.13 2.80; O 2.68 7.01 2.04; C 4.97 7.57 2.19; C 6.31 7.41 2.83; C 6.55 7.38 4.31; O 7.32 7.36 2.10; C 3.92 1.41 3.24; C 5.20 0.72 3.45; O 5.79 0.21 2.37; C 5.69 0.64 4.74; C 7.00 0.30 5.23; C 7.19 0.39 6.74; O 7.97 0.02 4.50; C -0.15 7.98 3.66; C -0.21 6.56 3.28; O 0.00 6.34 1.97; C -0.46 5.49 4.09; C -0.78 5.45 5.51; C -0.30 6.51 6.49; O -1.42 4.49 5.95; C 7.89 2.69 3.40; C 7.59 3.78 2.46; O 8.58 4.00 1.58; C 6.39 4.44 2.36; C 5.24 4.37 3.26; C 5.38 4.08 4.74; O 4.11 4.63 2.81; C 0.54 1.02 3.39; C 1.18 2.36 3.39; O 1.55 2.83 2.18; C 1.51 3.17 4.44; C 1.39 3.02 5.88; C 0.63 1.87 6.53; O 1.94 3.87 6.60"}}], "denser_layers": "With 6 copies PET-MAD's relaxations left no such layer: two copies came within bonding distance (31 starts); a copy rose out of contact with the slab (1 start). DFT didn't try that count. So the last row is where the search ended, and a real layer may saturate before or after it.", "whether_the_methods_agree_on_further_copies": {"margin_eV": 0.05, "on_each_member's_sign": {"agree": 5, "disagree": 0}, "on_each_pair's_order": {"agree": 8, "disagree": 2}}, "run_times": ["a search for a fragment's layers with the learned potential PET-MAD (176 atoms): 5,330 s on 16 vCPUs (AMD EPYC).", "anneals by molecular dynamics, and relaxations with a learned potential, and not DFT, 5 runs (78 to 134 atoms): 34 to 109 s each on one shared H100.", "relaxations with a learned potential, and not DFT, 5 runs (78 to 134 atoms): 1 to 2 s each on one shared H100.", "rev-vdW-DF2 relaxation of a slab in our DFT code, 23 runs (64 to 134 atoms): 22 to 761 s each on 16 vCPUs (AMD EPYC, Intel Xeon).", "rev-vdW-DF2 single point on a slab in our DFT code, with a search for lower electronic states, 7 runs (64 to 134 atoms): 30 to 376 s each on 16 vCPUs (AMD EPYC, Intel Xeon).", "r²SCAN+rVV10 single point on a slab in our DFT code, with a search for lower electronic states, 6 runs (64 to 134 atoms): 100 to 420 s each on 16 vCPUs (AMD EPYC, Intel Xeon).", "optB88-vdW single point on a slab in our DFT code, with a search for lower electronic states, 6 runs (64 to 134 atoms): 39 to 70 s each on 16 vCPUs (AMD EPYC).", "RPBE single point on a slab in our DFT code, with a search for lower electronic states, 6 runs (64 to 134 atoms): 27 to 60 s each on 16 vCPUs (AMD EPYC, Intel Xeon)."]}